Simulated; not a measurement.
{"formula": "CaO", "space_group": "Fm-3m", "property": "the optical frequencies, with the atoms that move in each", "method": {"name": "lattice dynamics at Γ, starting from the crystal as relaxed in LDA", "program": "our DFT code", "run_in": "LDA", "as_run": ["Our DFT code calculated the vibrations at Γ by perturbation theory in LDA, for the relaxed crystal."], "in_general": "The harmonic frequencies at the zone centre of the primitive cell are calculated in the ground state's own method and magnetic order, for a metal or an insulator. They leave out the longitudinal shift, anharmonicity and the rest of the zone, so they can't show that a crystal is stable. Against 15 or more crystals' measurements, r²SCAN's and HSE06's highest frequency was typically 2 or 3% off, more if soft. Our DFT code gives the force constants, or VASP the forces on displaced atoms, from which our own scripts take them. The scripts impose the crystal's symmetry and the acoustic sum rule, and find the modes."}, "notes": ["Our DFT code calculated the vibrations at Γ by perturbation theory in LDA, for the relaxed crystal."], "values": {"lowest_optical_vibration_at_Γ_in_cm⁻¹": 291, "highest_vibration_at_Γ_without_the_longitudinal_shift_in_cm⁻¹": 291}, "structure": {"cell": {"a": 4.708}, "sites": [["Ca", "4a", 0, 0, 0], ["O", "4b", 0.5, 0.5, 0.5]], "relaxed_in": "LDA", "starting_structure": "a measured one from the Crystallography Open Database"}, "notes_on_the_results": {"notes": ["Optical vibrations at Γ in cm⁻¹: 291 (×3). Its kinetic energy is 71% O and 29% Ca. In a polar crystal these are the transverse frequencies.", "Each element's frequency in cm⁻¹, if one of its atoms moved in every primitive cell, all in step, with the other atoms held, as a root mean square over sites and directions: Ca 155 and O 246. That leaves out the forces between an atom and its own copies, the nearest 3.3 Å away, so an atom that moved alone could be far faster. The root mean square of all the frequencies at Γ, with the three acoustic ones as zero, is 205 cm⁻¹."]}, "run_times": {"this_calculation": ["Our DFT code, LDA DFPT Γ-point phonons with their ground state (2 atoms, 7×7×7 k-mesh): 1 s on 4 vCPUs (Intel Xeon)."]}}